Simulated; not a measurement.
{"formula": "Pt9AuGa2", "space_group": "P4/mmm", "property": "plasma frequency and Fermi velocity", "method": {"name": "r²SCAN", "program": "The DFT code and BoltzTraP2 26.3.1", "known_error": "In our tests on 28 metals, its plasma frequencies missed the measured ones by 13% in the median and were mostly too high, most of all in the magnets Fe and FeSn, at 1.7 and 2.6 times the measured."}, "notes": ["BoltzTraP2 interpolated the bands from 728 irreducible k-points. The sums over the Fermi surface are at 300 K, without spin–orbit coupling. The plasma frequency is Drude's, unscreened. All electrons are taken to have one mean free path λ, which isn't calculated. Correlations that make electrons heavier are left out."], "values": {"plasma_frequency_eV": 4.47, "rms_fermi_velocity_1e5_m_per_s": 3.52, "resistivity_times_mean_free_path_1e-16_ohm_m2": 9.73, "lowest_plasma_frequency_eV": 3.43, "highest_plasma_frequency_eV": 4.91, "resistivity_times_mean_free_path_along_best_axis_1e-16_ohm_m2": 8.09, "resistivity_times_mean_free_path_along_worst_axis_1e-16_ohm_m2": 16.3}, "structure": {"cell": {"a": 3.925, "c": 11.864}, "sites": [["Pt", "1a", 0, 0, 0], ["Pt", "2e", 0, 0.5, 0.5], ["Pt", "2g", 0, 0, 0.3387], ["Pt", "4i", 0, 0.5, 0.1753], ["Au", "1c", 0.5, 0.5, 0], ["Ga", "2h", 0.5, 0.5, 0.331]], "relaxed_in": "r²SCAN", "starting_structure": "a calculated one from the Alexandria database"}, "ground_state": {"method": "r²SCAN", "program": "dft", "energy_above_hull_meV_per_atom": 49, "magnetic_order": "none"}, "notes_on_the_results": {"notes": ["The plasma frequency is 4.91 eV in the ab plane and 3.43 along c, with a root mean square of 4.47. On their own k-mesh, these sums have 0.94 states per eV and atom at the Fermi level.", "The resistivity times λ is 8.09 × 10⁻¹⁶ Ω m² in the ab plane and 16.3 along c, with a harmonic mean of 9.73."]}, "run_times": {"this_property": ["r²SCAN single point with band energies (12 atoms, 256 k-points, bands at 56 k-points): 33 s on 4 vCPUs (Intel Xeon).", "r²SCAN single point with band energies, 6 runs (12 atoms, 256 k-points): from 19 s (bands at 126 k-points) to 41 s (bands at 728 k-points) on 16 vCPUs (Intel Xeon), summing to 2.5 min.", "BoltzTraP2, band interpolation and Boltzmann transport, 4 runs (12 atoms): from 4 s (11 bands, 56 irreducible k-points) to 7 s (10 bands, 728 irreducible k-points) on 4 vCPUs (Intel Xeon), summing to 21 s.", "Together these used 44 vCPU-minutes."]}}